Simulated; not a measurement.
{"formula": "In6PuO12", "space_group": "R-3", "property": "magnetic ground state among collinear orders", "method": {"name": "r²SCAN+U (U = 1 eV on Pu)", "program": "dft", "known_error": "Our tests don't give its error for the magnetic order of a compound of Np or Pu, and it can choose the wrong order, or give one to a crystal that really has none."}, "notes": ["The moments are spins alone, and a site's is that within a sphere whose radius is about 0.4 of its atom's shortest bond.", "A label such as O1 counts that element's sites, in the structure's order.", "The values with spin–orbit coupling rest on a further run, with no atom moved and the spins started along c. All the others leave it out. A small change in an actinide's spin doesn't show that the coupling matters little.", "The moments on plutonium are the spins alone, without the orbital moment, which opposes the spin and is usually as large or larger. The real moments on plutonium, and their order, may be quite different, or they may vanish."], "caution": "Some of these results are doubtful; see the notes after them.", "values": {"magnetic_order": "ferromagnetic", "kind_of_order_is_decided_in_this_method": false, "net_moment_μB_per_formula_unit": 2.0, "magnetisation_T": 0.096, "site_moments_μB": {"Pu": 2.15, "O1": [-0.07, -0.1]}, "with_spin_orbit": {"sizes_of_spin_moments_μB": {"Pu": 1.96}, "net_spin_moment_μB_per_formula_unit": 1.89}, "without_it_on_the_same_k_points": {"sizes_of_spin_moments_μB": {"Pu": 2.15}, "net_spin_moment_μB_per_formula_unit": 2.0}, "list_of_orders": [{"order": "parallel spins", "energy_meV_per_magnetic_atom": 0}, {"order": "spins opposed in 1/3 of the Pu–Pu pairs at 6.34 Å", "energy_meV_per_magnetic_atom": 0.5}, {"order": "spins opposed in all of the Pu–Pu pairs at 6.34 Å", "energy_meV_per_magnetic_atom": 0.5}, {"order": "spins opposed in 2/3 of the Pu–Pu pairs at 6.34 Å", "energy_meV_per_magnetic_atom": 0.5}]}, "structure": {"cell": {"a": 9.654, "c": 9.042}, "sites": [["In", "18f", 0.0285, 0.2459, 0.6404], ["Pu", "3a", 0, 0, 0], ["O", "18f", 0.0149, 0.1881, 0.878], ["O", "18f", 0.0182, 0.2156, 0.3927]], "relaxed_in": "r²SCAN+U (U = 1 eV on Pu)", "starting_structure": "a calculated one from the Alexandria database"}, "ground_state": {"method": "r²SCAN+U", "program": "dft", "energy_above_hull_meV_per_atom": 67}, "notes_on_the_results": {"notes": ["By their coarse meshes of k-points, the list's energies can be several meV off.", "The lowest orders that were compared lie within 1 meV per magnetic atom of each other, so in this method the crystal would order only below about 10 K, if at all, unless other pairs of spins couple more strongly.", "The magnetic order is undecided, since the lowest states are too close to rank with confidence. One of them has opposed spins and no net moment, and the values are for another.", "This is the lowest state found from five collinear starts. The list's distances and energies, per Pu, are from rougher runs with fewer k-points, on the structure relaxed from parallel spins. With the full k-points, and relaxed only where that promised a gain, the best other state lies 0.5 meV per Pu higher. The gap depends on the order: in r²SCAN+U and on the same k-points, another state, with opposed spins and no net moment, has a gap that is 0.09 eV wider. The list leaves out the state without moments, which lies at +547.", "An order of the f orbitals shifts atoms by up to 0.02 Å, which is averaged out in the structure that is given. Before that averaging, Pu has 6 O (2 at 2.05, 2 at 2.07 and 2 at 2.08 Å).", "The electrons with a U may settle in several states, and this is the lowest that a search found in this cell. The orbitals with a U have less symmetry than the starting structure, and the atoms were free to follow. A run that starts from free atoms' orbitals, with high parallel spins, ends instead in a metal. That lies 19 meV per atom above the lowest state that a search of the orbitals finds, with both on a starting guess that a learned potential had relaxed and DFT hadn't."]}}